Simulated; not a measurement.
{"formula": "TiFePt6", "space_group": "P4/mmm", "property": "orbital make-up of the electronic states", "method": {"name": "r²SCAN, with Löwdin's projections of the states", "program": "our DFT code", "known_error": "In our tests on 61 crystals, our DFT code and VASP agreed within 0.05 eV on a centre and 1 point on a share nine times in ten, but another choice of orbitals often changes a share by 10 to 60% of itself, and typically moves a centre by 0.1 eV, or by 0.3 for an early metal's d and 0.7 for a metal's p."}, "notes": ["Our DFT code projects the states on free atoms' orbitals, made orthogonal by Löwdin's method, and our own script averages over energy, so counts and shares are approximate.", "A shell's centre is the mean energy of the middle 80% of its filled states, over all its element's atoms, and its marks are the means around their 10% and 90% points. Its count includes its share of the bonds, so a formally empty shell has one too.", "Energies are from the Fermi level, and states are counted down to −12 eV, or −17 for Ti 3d. A shell may have gaps between its marks, so its centre is a mean and needn't be a level. Weight in a distant band can pull a mark far out, and the centre too.", "Densities of states are of both spins, and are converged to about 5%, except beside narrow peaks and in dips. Those at the Fermi level are averaged over about 0.1 eV, so beside a steep edge they take in its tail.", "The rest of the states lies in shells that aren't named, such as most elements' outer s, or in no orbital, as between the atoms. Most metals' empty p shells aren't projected on, so their neighbours' counts and shares take in part of that weight.", "These states are calculated without spin–orbit coupling, which would split Pt 5d.", "The remaining notes are on the crystal's structure and ground state.", "r²SCAN can give a metal moments that are too large, or that the real one lacks, and can choose the wrong order."], "values": {"filled_shells": {"Ti 3d": {"electrons_per_atom": 2.8, "centre_eV": -3.16, "lower_mark_eV": -6.3, "upper_mark_eV": -0.8}, "Fe 3d": {"electrons_per_atom": 6.3, "centre_eV": -4.37, "lower_mark_eV": -6.3, "upper_mark_eV": -1.5}, "Pt 5d": {"electrons_per_atom": 9.0, "centre_eV": -3.8, "lower_mark_eV": -6.3, "upper_mark_eV": -1.3}}, "states_at_the_fermi_level_per_eV_per_atom": 0.48, "mean_states_per_eV_per_atom_in_ranges_from_the_fermi_level": {"−1.5 to 0 eV": 0.73, "−0.3 to 0 eV": 0.64, "0 to 0.3 eV": 0.41, "0 to 1.5 eV": 0.97}, "shares_at_the_fermi_level_percent": {"Pt 5d": 83, "Fe 3d": 7, "Ti 3d": 4, "the rest": 5}, "states_at_the_fermi_level_per_eV_per_atom_of_its_element": {"Ti 3d": 0.16, "Fe 3d": 0.28, "Pt 5d": 0.53}}, "structure": {"cell": {"a": 3.9, "c": 7.81}, "sites": [["Ti", "1a", 0, 0, 0], ["Fe", "1b", 0, 0, 0.5], ["Pt", "1c", 0.5, 0.5, 0], ["Pt", "1d", 0.5, 0.5, 0.5], ["Pt", "4i", 0, 0.5, 0.2487]], "relaxed_in": "r²SCAN", "starting_structure": "a calculated one from the Alexandria database"}, "ground_state": {"method": "r²SCAN", "program": "our DFT code", "energy_above_hull_meV_per_atom": 0, "magnetic_order": "antiferromagnetic"}, "notes_on_the_results": {"notes": ["Within 1.5 eV of the Fermi level the density of states, per eV and atom and averaged over about 0.1 eV, is highest (1.48) at +1.45 eV. Within 1.5 eV of the Fermi level it is lowest (0.39) at +0.15 eV."]}, "run_times": {"this_property": ["Our DFT code, r²SCAN single point with density of states (16 atoms, 225 k-points, 1,700-point k-mesh for the density of states, spin-polarised): 76 s on 16 vCPUs (AMD EPYC)."]}}